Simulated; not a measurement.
{"formula": "BaWF7", "space_group": "P2_1/c", "property": "effective masses", "method": {"name": "r²SCAN+U without spin–orbit coupling or phonons, as the bare bands' conductivity masses, averaged over each edge's carriers at 300 K", "program": "The DFT code and BoltzTraP2 26.3.1"}, "notes": ["A carrier's mass is the harmonic mean over directions.", "The distance to the next band is the least at one k-point, among the states within 0.1 eV of the edge.", "A density-of-states mass is that of one band with both spins which would hold as many carriers.", "Spin–orbit coupling on its heavy atoms can change the masses markedly.", "The moments are held in their order, which a real crystal may have lost at 300 K. Another order, even of nearly the same energy, can halve or double a heavy mass.", "Values are capped at 50 mₑ. A heavier mass is only rough, and the interpolation's noise can make it far too light.", "These masses can depend strongly on the U, and with the same U two codes differed by a quarter in one of our tests. Real carriers in such a crystal may hop as small polarons, which are left out.", "Coordinates of k are in the reciprocal axes of the conventional cell.", "The remaining notes are on the crystal's structure and ground state.", "The gap in r²SCAN+U may be too narrow, but a U on Mo or W can also open a gap in a crystal that is really a metal.", "The magnetic orders were compared without spin–orbit coupling, which is strong on W, and can change which is lowest.", "r²SCAN+U can choose the wrong magnetic order, or give one to a crystal that really has none.", "A U can give moments to a compound with one d electron that really has none, as it does the metal SrVO₃, and VO₂, whose ions really pair."], "caution": "Some of these results are doubtful; see the notes after them.", "structure": {"cell": {"a": 5.453, "b": 9.917, "c": 10.248, "beta": 92.09}, "sites": [["Ba", "4e", 0.1938, 0.1718, 0.0079], ["W", "4e", 0.3316, 0.6034, 0.1854], ["F", "4e", 0.0535, 0.6953, 0.2434], ["F", "4e", 0.1084, 0.539, 0.6196], ["F", "4e", 0.179, 0.0566, 0.6248], ["F", "4e", 0.2686, 0.6976, 0.0225], ["F", "4e", 0.3802, 0.0328, 0.378], ["F", "4e", 0.3881, 0.541, 0.3627], ["F", "4e", 0.4679, 0.2447, 0.7612]], "relaxed_in": "r²SCAN+U (U = 3 eV on W)", "starting_structure": "a calculated one from the Materials Project"}, "values": {"electron_mass_mₑ": "over 50", "electron_masses_by_direction_mₑ": {"at 24° from [10−1]": "over 50", "along b": "over 50", "at 10° from [101]": "over 50"}, "electron_density_of_states_mass_mₑ": 24, "effective_density_of_conduction_states_at_300_K_per_cm3": 2.9e+21, "conduction_bottom_at": "Γ", "distance_to_the_next_conduction_band_of_its_spin_eV": 0.0, "distance_to_the_conduction_bottom_of_the_other_spin_eV": 0.48, "hole_mass_mₑ": "over 50", "hole_masses_by_direction_mₑ": {"at 13° from the normal to the ab plane": 36, "at 13° from a": "over 50", "along b": "over 50"}, "hole_density_of_states_mass_mₑ": 16, "effective_density_of_valence_states_at_300_K_per_cm3": 1.6e+21, "valence_top_at": "zone-boundary point k = (0.5, 0, 0)", "distance_to_the_next_valence_band_of_its_spin_eV": 0.0, "distance_to_the_valence_top_of_the_other_spin_eV": 1.31}, "ground_state": {"method": "r²SCAN+U", "program": "dft", "energy_above_hull_meV_per_atom": 89, "magnetic_order": "ferromagnetic", "kind_of_order_is_decided_in_this_method": false}, "notes_on_the_results": {"notes": ["The conduction band comes within 0.02 eV of its bottom at the zone-boundary point k = (0.5, 0, 0) too.", "Electrons, whose edge lies at Γ: 98 mₑ at 24° from [10−1], 200 along b and 220 at 10° from [101], with a harmonic mean of 150. Their band comes within 0.02 eV of that edge at the zone-boundary point k = (0.5, 0, 0), where the gap counts as direct. Their density-of-states mass, that of one band with both spins which would hold as many carriers as all their valleys do, is 23.7 mₑ. At the edge's own wavevector, the next band of its spin lies 0.02 eV higher. Among the states within 0.1 eV of the edge, that vertical distance falls to zero. The other spin's edge lies about 0.48 eV higher.", "Holes, whose edge lies at the zone-boundary point k = (0.5, 0, 0): 36.2 mₑ at 13° from the normal to the ab plane, 110 at 13° from a and 150 along b, with a harmonic mean of 69. Their density-of-states mass, that of one band with both spins which would hold as many carriers as all their valleys do, is 15.7 mₑ. At the edge's own wavevector, the next band of its spin lies 0.04 eV lower. Among the states within 0.1 eV of the edge, that vertical distance falls to zero. The other spin's edge lies about 1.31 eV lower.", "HSE06 puts a band edge in another valley, so the masses may differ from these.", "A check of the slopes at some points suggests that the interpolation makes the electrons about 12% too heavy.", "A check of the slopes at some points suggests that the interpolation makes the holes about 12% too heavy.", "The remaining notes are on the crystal's structure and ground state.", "The crystal lies 89 meV per atom above another structure of this formula, one built by analogy with a form of SrTaF₇, in space group P2_1/m.", "The magnetic order is undecided, since the lowest states are too close to rank with confidence."], "on_the_method": {"known_error": "We have no test on magnets or on bands as narrow as its electrons' and holes', whose masses depend strongly on the functional and the U, and whose real carriers often hop as small polarons."}}, "run_times": {"this_property": ["r²SCAN+U single point with band energies, 4 runs (36 atoms, 72 k-points, spin-polarised): from 48 s (bands at 32 k-points) to 2.9 min (bands at 320 k-points) on 16 vCPUs (AMD EPYC), summing to 7.7 min.", "BoltzTraP2, band interpolation and Boltzmann transport (36 atoms, 14 bands, 53 irreducible k-points): 6 s on 4 vCPUs (Intel Xeon).", "Together these used 2.1 vCPU-hours."]}}